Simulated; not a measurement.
{"formula": "Ba10N5IBr4", "space_group": "R-3m", "property": "relaxed structure and formation energy", "method": {"name": "r²SCAN+rVV10", "program": "dft"}, "notes": ["A learned potential took the relaxation's first steps, and DFT finished it. No distortion of lower symmetry was looked for, except any that an order of spins or orbitals brings, so the crystal may be unstable against one.", "The values with spin–orbit coupling rest on a further run, with no atom moved. All the others leave it out.", "The hull is built from a list of measured and predicted phases of these elements, in the same method. Most of those were relaxed by a learned potential and then loosely by DFT, which in a few left the potential's cell as it was.", "A label such as Ba1 counts that element's sites, in the structure's order.", "The formation energy is relative to bcc Ba, N₂ molecules, solid I₂ and solid Br₂.", "The relaxed crystal is itself among the listed phases, one from the Materials Project.", "The gap in r²SCAN+rVV10 is typically 20 to 30% too narrow, by our tests."], "caution": "Some of these results are doubtful; see the notes after them.", "structure": {"cell": {"a": 4.124, "c": 119.284}, "sites": [["Ba", "6c", 0, 0, 0.0536], ["Ba", "6c", 0, 0, 0.1439], ["Ba", "6c", 0, 0, 0.2553], ["Ba", "6c", 0, 0, 0.3456], ["Ba", "6c", 0, 0, 0.4528], ["N", "3a", 0, 0, 0], ["N", "6c", 0, 0, 0.2017], ["N", "6c", 0, 0, 0.3992], ["I", "3b", 0, 0, 0.5], ["Br", "6c", 0, 0, 0.0987], ["Br", "6c", 0, 0, 0.3004]], "relaxed_in": "r²SCAN+rVV10", "before_relaxation": {"source": "a calculated one from the Materials Project", "space_group": "R-3m", "cell": {"a": 4.209, "c": 120.732}, "sites": [["Ba", "6c", 0, 0, 0.0536], ["Ba", "6c", 0, 0, 0.144], ["Ba", "6c", 0, 0, 0.2552], ["Ba", "6c", 0, 0, 0.3456], ["Ba", "6c", 0, 0, 0.4528], ["N", "3a", 0, 0, 0], ["N", "6c", 0, 0, 0.2016], ["N", "6c", 0, 0, 0.3992], ["I", "3b", 0, 0, 0.5], ["Br", "6c", 0, 0, 0.0988], ["Br", "6c", 0, 0, 0.3004]]}}, "values": {"formation_energy_eV_per_atom": -1.457, "energy_above_hull_meV_per_atom": 1, "cohesive_energy_eV_per_atom": 4.14, "band_gap_eV": 1.23, "density_g_per_cm3": 5.36, "volume_Å3_per_atom": 29.28, "magnetic_order": "none", "formation_energy_with_spin_orbit_eV_per_atom": -1.456, "band_gap_with_spin_orbit_eV": 1.22, "dimensions_of_bonding": 3, "is_polar": false, "nearest_neighbours_Å": {"Ba–N": 2.79, "Ba–Br": 3.43, "Ba–I": 3.61}, "neighbours": {"Ba1, Ba3, Ba4 and Ba5": "3 N at 2.79 Å and 3 Br at 3.43 Å [BaN₃Br₃ octahedron, angles 74 to 95°]", "Ba2": "3 N at 2.79 Å and 3 I at 3.61 Å [BaN₃I₃ octahedron, angles 70 to 96°]", "N1, N2 and N3": "6 Ba at 2.79 Å", "I": "6 Ba at 3.61 Å", "Br1 and Br2": "6 Ba at 3.43 Å"}, "shortest_distances_of_other_pairs_Å": {"Ba–Ba": 3.76}, "lowest_mixture_of_other_formulas": [{"formula": "Ba2NBr", "space_group": "R-3m", "share_of_atoms": 0.8, "formation_energy_eV_per_atom": -1.494, "structure_is_from": "the Materials Project"}, {"formula": "Ba2NI", "space_group": "R-3m", "share_of_atoms": 0.2, "formation_energy_eV_per_atom": -1.312, "structure_is_by_analogy": true}], "energy_above_that_mixture_meV_per_atom": 1}, "notes_on_the_results": {"notes": ["Through their 3 N and 3 Br, Ba1 and Ba3 to Ba5 each share edges with 12 Ba, and corners with 6 Ba (Ba–N/Br–Ba 180°). Through its 3 N and 3 I, Ba2 shares edges with 12 Ba, and corners with 6 Ba (Ba–N/I–Ba 180°).", "Another structure of this formula, one from the Materials Project in space group P-1, lies 4 meV per atom above the crystal, which counts as a tie, and has nearly the same volume.", "No moments survive from a start with parallel spins.", "Whether the band gap is direct is left open, since the calculated cell is nearly 5 copies of a smaller one, whose bands it folds together."], "on_the_method": {"known_error": "On compounds with a large volume per atom in our tests, it missed measured formation enthalpies by 0.06 eV per atom and volumes by 1.7% on average. Its competing phases and elements may have used any of our builds. Put on one zero, their energies agreed within 0.13 meV per atom in nine of ten, but about one magnetic run in fifty ended in another state."}}, "run_times": {"relaxation_and_ground_state": ["r²SCAN+rVV10 single point, 2 runs (20 atoms): 8 s (49 k-points, spin-polarised) and 9 s (100 k-points) on 16 vCPUs (Intel Xeon).", "r²SCAN+rVV10 single point (20 atoms, 25 k-points): 11 s on 4 vCPUs (Intel Xeon).", "r²SCAN+rVV10 relaxation (20 atoms, 49 k-points, 5 steps): 10 s on 16 vCPUs (Intel Xeon).", "r²SCAN+rVV10 single point with band energies, 2 runs (20 atoms, 49 k-points): 9 s (bands at 5 k-points) and 10 s (bands at 19 k-points) on 16 vCPUs (Intel Xeon).", "r²SCAN+rVV10+SOC single point with band energies (20 atoms, 25 k-points, bands at 8 k-points): 18 s on 16 vCPUs (Intel Xeon).", "Together these used 18 vCPU-minutes."]}}